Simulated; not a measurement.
{"formula": "KCuAuBr6", "space_group": "P1", "property": "refractive index and optical absorption", "method": {"name": "r²SCAN+rVV10 by independent particles, moved to HSE06's gap, without excitons, local fields, phonons or spin–orbit coupling", "program": "dft", "known_error": "We have no test on magnets, and in our tests on 54 other crystals with direct gaps over 1.2 eV, it missed the refractive index measured below the gap by 3% on average."}, "notes": ["The onsets share the error of HSE06's gap. In our tests on 44 magnetic insulators of 3d metals, HSE06 missed the measured gap, mostly an edge of absorption, by 0.7 eV on average, and was usually too wide.", "The remaining notes are on the crystal's structure and ground state.", "r²SCAN binds monovalent Cu in halides too weakly against divalent Cu and the metal, by 0.3 to 0.5 eV for each Cu atom in our tests against measurement. So it makes the real CuCl, CuBr and CuI unstable, and halides with less Cu too stable.", "Without a U, the gap in r²SCAN+rVV10 of a compound with moments on an open d shell can be several times too narrow.", "r²SCAN+rVV10 can choose the wrong magnetic order, or give one to a crystal that really has none."], "caution": "Some of these results are doubtful; see the notes after them.", "values": {"refractive_index_at_long_wavelengths": 2.22, "electronic_permittivity": 4.91, "refractive_index_at_589_nm": 2.83, "refractive_index_at_589_nm_by_polarisation": {"at 42° from a": 1.7, "at 49° from a": 2.95, "at 42° from c": 3.54}, "birefringence_at_long_wavelengths": 0.758, "birefringence_at_589_nm": 1.836, "abbe_number": null, "onset_of_direct_absorption_at_1_per_μm_eV": 2.01, "onset_above_band_gap_eV": 0.14, "onset_of_direct_absorption_at_10_per_μm_eV": 2.22, "direct_absorption_at_589_nm_per_μm": 0.28, "efficiency_of_an_ideal_solar_cell_0.5_μm_thick_by_direct_absorption_percent": 19.6}, "structure": {"cell": {"a": 5.249, "b": 6.021, "c": 9.331, "alpha": 92.78, "beta": 91.77, "gamma": 106.68}, "sites": [["K", "1a", 0, 0, 0], ["Cu", "1a", 0.77, 0.5224, 0.2976], ["Au", "1a", 0.4299, 0.5778, 0.6173], ["Br", "1a", 0.2074, 0.7179, 0.2328], ["Br", "1a", 0.4196, 0.2645, 0.4337], ["Br", "1a", 0.4611, 0.9012, 0.7914], ["Br", "1a", 0.6235, 0.3381, 0.0695], ["Br", "1a", 0.8284, 0.8015, 0.4996], ["Br", "1a", 1.0285, 0.3491, 0.7235]], "relaxed_in": "r²SCAN+rVV10", "starting_structure": "a calculated one from the Alexandria database"}, "ground_state": {"method": "r²SCAN+rVV10", "program": "dft", "energy_above_hull_meV_per_atom": 72, "magnetic_order": "antiferromagnetic", "kind_of_order_is_decided_in_this_method": false}, "notes_on_the_results": {"notes": ["Every transition is moved up by 1.04 eV, which makes the least direct gap 1.91 eV, as in HSE06. The band gap in HSE06 is 1.86 eV, and without phonons nothing is absorbed between the two.", "The transition across r²SCAN+rVV10's least direct gap is forbidden or nearly so: its Kane energy 2|p|²/m is under 0.01 eV. No transition at that point up to 3.0 eV higher has a mean Kane energy of 1 eV.", "Some polarisation reaches 1 per μm at 1.91 eV, and at 2.26 eV all of them do, a spread of 0.35 eV. The first polarisation lies at 8° from a and the last at 37° from a, 42° apart. In between, the strongest absorption falls back to 0.07 per μm, at 2.14 eV.", "Up to 9 eV, the mean ε₂, smoothed by 0.1 eV, has peaks of 4.5 at 2.3 eV, 5.4 at 2.7 eV, 2.8 at 4.5 eV and 2.4 at 5.7 eV.", "Light of 589 nm lies above the direct gap, so the index there is the real part of a complex one, which we haven't tested and which can change fast with the wavelength. The mean index rises by 0.2039 from 656 to 486 nm, for an Abbe number of 9.1, which doesn't count, since the crystal absorbs at or near those wavelengths.", "Sunlight (AM1.5G) offers 17.9 mA/cm² above the band gap of 1.86 eV, of which a film 500 nm thick on a mirror, with no reflection at its front, absorbs 13.7. With only the radiative loss of a perfect absorber with that gap, a film's efficiency would be 19.6%. That is as uncertain as the absorption near the edge.", "The shift exceeds the gap that it corrects, so the strength of the absorption near the edge is uncertain. Where that absorption is strong, the index is uncertain too, even at long wavelengths. In a magnet one shift for all transitions is crude, and those within an ion's own shell, which colour many such crystals, are missing. If p, d or f levels of Au form a band edge, spin–orbit coupling mixes them, which can brighten a weak or forbidden transition, though not one that parity forbids, and can shrink the spread between polarisations.", "The remaining notes are on the crystal's structure and ground state.", "The crystal's relaxation moved far from the starting structure.", "Started from a learned potential's guess instead, DFT relaxes the crystal into another form, with space group P1 and 30.35 Å³ per atom, which is 21 meV per atom lower, and which the energy above the hull doesn't count.", "The magnetic order is undecided, since the lowest states are too close to rank with confidence.", "The gap depends on the order: in r²SCAN+rVV10 and on the same k-points, another state, with a net moment of 1.0 μB per formula unit, has a gap that is 0.10 eV narrower."]}, "run_times": {"this_property": ["HSE06 single point with band energies (18 atoms, 12 k-points, bands at 8 k-points, spin-polarised): 2.7 min on 16 vCPUs (Intel Xeon).", "r²SCAN+rVV10 single point with independent-particle optics (18 atoms, 72 k-points, 187 bands, k·p interpolation between the k-points, spin-polarised): 5.1 min on 16 vCPUs (Intel Xeon).", "r²SCAN+rVV10 single point with independent-particle optics (18 atoms, 72 k-points, 1 k-point for the optics, 29 empty bands, spin-polarised): 3.8 min on 16 vCPUs (Intel Xeon).", "Together these used 3.1 vCPU-hours."]}}